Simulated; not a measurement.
{"material": "amorphous Lu₀.₉Al₀.₁O₁.₅ on GaP", "family": "amorphous insulators on silicon, germanium and other cubic channels", "design": {"channel": "GaP", "host": "Lu", "guest": "Al", "share": 0.1, "nitrogen": 0}, "what": "one periodic stack of amorphous Lu₀.₉Al₀.₁O₁.₅ and GaP(001), with two interfaces", "formula": "Al5Ga48Lu43O84P40", "method": "A stack is periodic, with two abrupt interfaces on GaP(001), and has no native oxide, interlayer, hydrogen or fixed charge. Both of the channel's faces end in Ga. The insulator has just enough extra anions to take the electrons of the faces' cut bonds. The insulator was melted and quenched between the faces by the learned potential PET-MAD, with every mass set to 25 u, under restraints that keep the channel whole, its back bonds free of anions, the anions apart and the film unpolarised. Then r²SCAN relaxed it for up to about eight steps at one k-point, with the channel's inner planes held, and lined up the two sides by the potentials at their atoms. The insulator's edges are medians over 6 cells of the glass alone, which PET-MAD quenched and r²SCAN relaxed. They are from PBE0 with 1/ε∞ of exact exchange, in one snapshot of PET-MAD's zero-point and 300 K vibrations. The channel's edges are HSE06's at r²SCAN's lattice, with the valence edge raised as spin–orbit coupling raises r²SCAN's. The code is our DFT code, but for the channel's lattice and spin–orbit shift and the glass's ε∞, which are VASP's.", "check_against_measurements": {"summary": "This method failed its check, against internal photoemission from one group on 12 channels and photoemission from seven groups on silicon. Between channels, a change in the insulator's conduction edge over the channel's valence edge was 0.68 eV off (root mean square), where 0.5 was allowed and predicting no change gives 0.70. A change of insulator was 0.69 eV off for electrons, against 0.64, and 0.87 for holes, against 0.92. Without silica, both were about twice as far off as predicting no change. Against internal photoemission, the conduction edges of insulators other than silica lay 0.5 eV too low on silicon, on average, and 0.5 eV too high on germanium. Barriers for holes were 0.7 eV too high on average, and Al₂O₃'s and HfO₂'s on silicon 0.9 to 2.3 eV too high. Nine of the alloy channels weren't compared, SiGe among them. The channel's gap, which the barrier for electrons subtracts, is unchecked, as are the density, the permittivity and the bonds.", "properties": {}}, "caveats": ["The potential feels no long-range field, and it sets where the ions near the interface end up, and so the interface's dipole. Melting eight pairs again in r²SCAN moved their mean barriers by up to 0.7 eV, and the standard errors leave that out.", "A stack has a gap if r²SCAN gives it over 0.3 eV at its one k-point. The others are averaged in, and the mean is unsound if they are the majority.", "By our own rule, a cell is partly crystallised if its cations' strongest Bragg peak is over half a perfect crystal's. Glassy ones have 0.15 to 0.4 of it, and some lie between.", "The hybrid's gaps of these glasses can miss those of real films by about 2 eV either way. Silica's is 9.9 eV against a measured 8.9 (Afanas'ev and Stesmans, 2000)."], "this_stack": {"electron_barrier_ev": 1.513, "hole_barrier_ev": 1.972, "r2scan_gap_at_one_k_point_ev": 2.347}, "mean_of_all_stacks": {"electron_barrier_ev": 1.493, "hole_barrier_ev": 1.993, "percent_with_a_gap": 100.0}, "partly_crystallised": false, "strongest_bragg_peak_of_the_cations": 0.32, "mean_atom_of_the_channel_faces": {"bonds_to_insulator_anions": 2.0, "bonds_to_insulator_cations": 0.0, "bonds_along_the_face": 0.0, "share_with_under_four_bonds": 0.0}, "largest_force_left_ev_angstrom": 0.183, "quench_ps": 13.8, "structure_from_learned_potential": {"lattice_angstrom": [[10.9, 0.0, 0.0], [0.0, 10.9, 0.0], [0.0, 0.0, 30.824]], "sites_fractional": [["Ga", 0.99, 0.9769, 0.4415], ["Ga", 0.2797, 0.2629, 0.4403], ["Ga", 0.045, 0.5188, 0.4542], ["Ga", 0.2251, 0.7551, 0.4468], ["Ga", 0.5128, 0.0342, 0.4437], ["Ga", 0.7532, 0.2313, 0.4376], ["Ga", 0.485, 0.4774, 0.4361], ["Ga", 0.7549, 0.791, 0.4494], ["P", 0.1295, 0.3797, 0.4016], ["P", 0.3763, 0.1262, 0.3945], ["P", 0.124, 0.874, 0.3965], ["P", 0.3678, 0.6295, 0.4009], ["P", 0.6338, 0.3722, 0.3954], ["P", 0.8846, 0.1173, 0.3965], ["P", 0.6208, 0.8851, 0.4003], ["P", 0.8708, 0.6235, 0.4095], ["Ga", 0.0048, 0.2541, 0.3546], ["Ga", 0.2496, 0.0002, 0.3527], ["Ga", 0.9947, 0.7437, 0.356], ["Ga", 0.2496, 0.5028, 0.3542], ["Ga", 0.5024, 0.2508, 0.3519], ["Ga", 0.7484, 0.9995, 0.3532], ["Ga", 0.4993, 0.7502, 0.3558], ["Ga", 0.7552, 0.5065, 0.3552], ["P", 0.125, 0.125, 0.3094], ["P", 0.375, 0.375, 0.3094], ["P", 0.125, 0.625, 0.3094], ["P", 0.375, 0.875, 0.3094], ["P", 0.625, 0.125, 0.3094], ["P", 0.875, 0.375, 0.3094], ["P", 0.625, 0.625, 0.3094], ["P", 0.875, 0.875, 0.3094], ["Ga", 0.0, 0.0, 0.2652], ["Ga", 0.25, 0.25, 0.2652], ["Ga", 0.0, 0.5, 0.2652], ["Ga", 0.25, 0.75, 0.2652], ["Ga", 0.5, 0.0, 0.2652], ["Ga", 0.75, 0.25, 0.2652], ["Ga", 0.5, 0.5, 0.2652], ["Ga", 0.75, 0.75, 0.2652], ["P", 0.125, 0.375, 0.221], ["P", 0.375, 0.125, 0.221], ["P", 0.125, 0.875, 0.221], ["P", 0.375, 0.625, 0.221], ["P", 0.625, 0.375, 0.221], ["P", 0.875, 0.125, 0.221], ["P", 0.625, 0.875, 0.221], ["P", 0.875, 0.625, 0.221], ["Ga", 0.0, 0.25, 0.1768], ["Ga", 0.25, 0.0, 0.1768], ["Ga", 0.0, 0.75, 0.1768], ["Ga", 0.25, 0.5, 0.1768], ["Ga", 0.5, 0.25, 0.1768], ["Ga", 0.75, 0.0, 0.1768], ["Ga", 0.5, 0.75, 0.1768], ["Ga", 0.75, 0.5, 0.1768], ["P", 0.125, 0.125, 0.1326], ["P", 0.375, 0.375, 0.1326], ["P", 0.125, 0.625, 0.1326], ["P", 0.375, 0.875, 0.1326], ["P", 0.625, 0.125, 0.1326], ["P", 0.875, 0.375, 0.1326], ["P", 0.625, 0.625, 0.1326], ["P", 0.875, 0.875, 0.1326], ["Ga", 0.9949, 0.005, 0.0871], ["Ga", 0.2512, 0.25, 0.0882], ["Ga", 0.0008, 0.5025, 0.0873], ["Ga", 0.2532, 0.7459, 0.0885], ["Ga", 0.5038, 0.9975, 0.0886], ["Ga", 0.746, 0.2532, 0.0857], ["Ga", 0.4996, 0.5005, 0.0889], ["Ga", 0.7546, 0.746, 0.0894], ["P", 0.1403, 0.3899, 0.0442], ["P", 0.3762, 0.1167, 0.0441], ["P", 0.1237, 0.87, 0.047], ["P", 0.3821, 0.6244, 0.0415], ["P", 0.6155, 0.3799, 0.0414], ["P", 0.87, 0.1345, 0.0372], ["P", 0.6351, 0.8731, 0.0455], ["P", 0.8751, 0.6271, 0.0416], ["Ga", 0.0288, 0.2567, 0.0021], ["Ga", 0.2317, 0.0064, 0.004], ["Ga", 0.9958, 0.7635, 0.9986], ["Ga", 0.2954, 0.4775, 0.9927], ["Ga", 0.4805, 0.254, 0.9989], ["Ga", 0.7766, 0.9611, 0.9969], ["Ga", 0.5259, 0.7384, 0.0009], ["Ga", 0.7304, 0.52, 0.9977], ["O", 0.0673, 0.6357, 0.8104], ["Lu", 0.445, 0.8664, 0.612], ["Lu", 0.5123, 0.226, 0.5164], ["O", 0.1255, 0.65, 0.4744], ["Lu", 0.9904, 0.5398, 0.5718], ["Lu", 0.7024, 0.4959, 0.8437], ["O", 0.4288, 0.5281, 0.6466], ["O", 0.8807, 0.8835, 0.4747], ["O", 0.2345, 0.9396, 0.9477], ["Al", 0.7617, 0.9923, 0.9], ["Lu", 0.6121, 0.7502, 0.906], ["O", 0.2991, 0.2018, 0.7574], ["O", 0.3611, 0.0266, 0.5848], ["O", 0.3767, 0.5537, 0.532], ["O", 0.7768, 0.8634, 0.8666], ["O", 0.5215, 0.3354, 0.7251], ["O", 0.0532, 0.436, 0.5086], ["O", 0.6505, 0.7875, 0.4965], ["O", 0.458, 0.808, 0.9507], ["Lu", 0.5792, 0.964, 0.7045], ["Lu", 0.9534, 0.1626, 0.8238], ["O", 0.882, 0.5608, 0.8719], ["Lu", 0.1279, 0.2809, 0.7415], ["Lu", 0.5017, 0.5076, 0.5808], ["O", 0.5109, 0.8818, 0.8656], ["O", 0.7126, 0.1161, 0.7134], ["O", 0.1708, 0.4926, 0.5924], ["Lu", 0.6871, 0.257, 0.768], ["Lu", 0.3749, 0.8024, 0.8123], ["O", 0.632, 0.138, 0.565], ["Lu", 0.5166, 0.2543, 0.8564], ["O", 0.6284, 0.1489, 0.4637], ["O", 0.7822, 0.3509, 0.7024], ["O", 0.0392, 0.3264, 0.9481], ["Lu", 0.0048, 0.4543, 0.8242], ["O", 0.4274, 0.057, 0.4948], ["Lu", 0.2655, 0.1485, 0.8248], ["O", 0.3006, 0.4502, 0.7306], ["O", 0.0419, 0.9227, 0.6894], ["O", 0.6427, 0.6454, 0.9702], ["Lu", 0.9415, 0.956, 0.5412], ["O", 0.2216, 0.219, 0.4935], ["Lu", 0.1441, 0.9243, 0.7519], ["Lu", 0.4498, 0.1707, 0.6219], ["Al", 0.7303, 0.2242, 0.6718], ["O", 0.7752, 0.5993, 0.6975], ["O", 0.0264, 0.453, 0.7519], ["Lu", 0.947, 0.4827, 0.6911], ["O", 0.6545, 0.3534, 0.8883], ["O", 0.7845, 0.8952, 0.5852], ["O", 0.0345, 0.1101, 0.7577], ["O", 0.9095, 0.3858, 0.6031], ["O", 0.1228, 0.1244, 0.9819], ["O", 0.1058, 0.2848, 0.8109], ["O", 0.3251, 0.2722, 0.6632], ["Lu", 0.7133, 0.7278, 0.5564], ["Lu", 0.262, 0.7441, 0.9344], ["O", 0.5302, 0.5808, 0.7306], ["O", 0.5766, 0.1737, 0.9598], ["Lu", 0.1007, 0.809, 0.6376], ["O", 0.0681, 0.3267, 0.6737], ["O", 0.3772, 0.1299, 0.8853], ["O", 0.0616, 0.0385, 0.4921], ["Al", 0.4497, 0.4656, 0.7626], ["O", 0.8146, 0.4257, 0.9587], ["Lu", 0.7746, 0.7367, 0.6507], ["O", 0.2915, 0.727, 0.8699], ["O", 0.3061, 0.8378, 0.4906], ["O", 0.1192, 0.4519, 0.8821], ["Lu", 0.2545, 0.0155, 0.526], ["Lu", 0.9866, 0.5113, 0.928], ["O", 0.9222, 0.9, 0.9716], ["O", 0.1264, 0.5982, 0.6861], ["O", 0.4124, 0.3166, 0.5707], ["Lu", 0.6174, 0.4738, 0.6776], ["O", 0.5527, 0.8601, 0.7702], ["Lu", 0.6315, 0.9825, 0.8189], ["O", 0.0699, 0.6827, 0.9531], ["Lu", 0.7421, 0.2544, 0.9333], ["Lu", 0.1802, 0.5936, 0.7562], ["O", 0.5786, 0.5736, 0.4717], ["Lu", 0.8832, 0.9927, 0.7331], ["Lu", 0.2411, 0.4464, 0.6553], ["O", 0.6732, 0.5965, 0.6131], ["O", 0.094, 0.9166, 0.5776], ["Lu", 0.4566, 0.7102, 0.5024], ["O", 0.3413, 0.3444, 0.8579], ["O", 0.5369, 0.7867, 0.6736], ["O", 0.2618, 0.9608, 0.8067], ["O", 0.5648, 0.4043, 0.803], ["O", 0.406, 0.3546, 0.4676], ["O", 0.8749, 0.1038, 0.9079], ["O", 0.4458, 0.0923, 0.6912], ["Lu", 0.251, 0.3971, 0.5382], ["O", 0.8136, 0.1423, 0.6315], ["O", 0.5467, 0.1471, 0.7993], ["Lu", 0.0117, 0.2208, 0.6177], ["O", 0.5907, 0.9965, 0.6332], ["O", 0.973, 0.8703, 0.7795], ["O", 0.7652, 0.6482, 0.7998], ["O", 0.8366, 0.5981, 0.5296], ["O", 0.5517, 0.6007, 0.8713], ["O", 0.9442, 0.6847, 0.6203], ["Lu", 0.7451, 0.4854, 0.4868], ["Lu", 0.6711, 0.709, 0.7463], ["O", 0.6375, 0.3968, 0.5363], ["O", 0.5162, 0.7364, 0.567], ["Lu", 0.913, 0.7412, 0.8276], ["O", 0.8387, 0.3108, 0.4818], ["O", 0.6838, 0.9367, 0.9459], ["O", 0.8388, 0.3281, 0.8152], ["O", 0.9005, 0.1445, 0.5552], ["O", 0.1303, 0.2428, 0.5676], ["O", 0.7591, 0.8559, 0.7074], ["O", 0.3, 0.5513, 0.9393], ["O", 0.293, 0.7875, 0.6422], ["Lu", 0.213, 0.2956, 0.9104], ["Al", 0.3969, 0.2317, 0.7135], ["O", 0.3485, 0.3273, 0.9704], ["Lu", 0.3591, 0.5397, 0.8662], ["Lu", 0.4854, 0.0106, 0.9213], ["Lu", 0.0548, 0.0272, 0.9287], ["O", 0.1161, 0.1334, 0.876], ["O", 0.2735, 0.7696, 0.7452], ["Lu", 0.3829, 0.6838, 0.6913], ["Lu", 0.0221, 0.2354, 0.5087], ["Al", 0.7133, 0.0372, 0.6002], ["O", 0.6263, 0.3025, 0.6356], ["Lu", 0.7549, 0.2893, 0.5753], ["O", 0.642, 0.0906, 0.8812], ["O", 0.3633, 0.5794, 0.798], ["O", 0.7954, 0.0737, 0.7936]]}, "structure_after_r2scan": {"lattice_angstrom": [[10.9, 0.0, 0.0], [0.0, 10.9, 0.0], [0.0, 0.0, 30.824]], "sites_fractional": [["Ga", 0.9868, 0.971, 0.4432], ["Ga", 0.277, 0.2601, 0.4399], ["Ga", 0.0404, 0.5137, 0.4548], ["Ga", 0.2233, 0.7501, 0.4445], ["Ga", 0.5161, 0.0336, 0.4418], ["Ga", 0.7514, 0.2316, 0.4365], ["Ga", 0.4845, 0.4723, 0.4362], ["Ga", 0.7511, 0.7853, 0.4495], ["P", 0.1286, 0.3785, 0.4014], ["P", 0.3751, 0.1242, 0.3938], ["P", 0.1216, 0.8741, 0.3961], ["P", 0.3689, 0.6264, 0.4005], ["P", 0.6315, 0.3701, 0.3941], ["P", 0.885, 0.1149, 0.397], ["P", 0.622, 0.8834, 0.3995], ["P", 0.8695, 0.6216, 0.4093], ["Ga", 0.0042, 0.2526, 0.3549], ["Ga", 0.2483, 0.999, 0.3525], ["Ga", 0.9928, 0.7421, 0.3563], ["Ga", 0.2485, 0.5015, 0.3543], ["Ga", 0.5004, 0.2491, 0.3516], ["Ga", 0.7492, 0.9991, 0.3532], ["Ga", 0.4992, 0.7494, 0.3557], ["Ga", 0.7548, 0.506, 0.3554], ["P", 0.125, 0.125, 0.3094], ["P", 0.375, 0.375, 0.3094], ["P", 0.125, 0.625, 0.3094], ["P", 0.375, 0.875, 0.3094], ["P", 0.625, 0.125, 0.3094], ["P", 0.875, 0.375, 0.3094], ["P", 0.625, 0.625, 0.3094], ["P", 0.875, 0.875, 0.3094], ["Ga", 0.0, 0.0, 0.2652], ["Ga", 0.25, 0.25, 0.2652], ["Ga", 0.0, 0.5, 0.2652], ["Ga", 0.25, 0.75, 0.2652], ["Ga", 0.5, 0.0, 0.2652], ["Ga", 0.75, 0.25, 0.2652], ["Ga", 0.5, 0.5, 0.2652], ["Ga", 0.75, 0.75, 0.2652], ["P", 0.125, 0.375, 0.221], ["P", 0.375, 0.125, 0.221], ["P", 0.125, 0.875, 0.221], ["P", 0.375, 0.625, 0.221], ["P", 0.625, 0.375, 0.221], ["P", 0.875, 0.125, 0.221], ["P", 0.625, 0.875, 0.221], ["P", 0.875, 0.625, 0.221], ["Ga", 0.0, 0.25, 0.1768], ["Ga", 0.25, 0.0, 0.1768], ["Ga", 0.0, 0.75, 0.1768], ["Ga", 0.25, 0.5, 0.1768], ["Ga", 0.5, 0.25, 0.1768], ["Ga", 0.75, 0.0, 0.1768], ["Ga", 0.5, 0.75, 0.1768], ["Ga", 0.75, 0.5, 0.1768], ["P", 0.125, 0.125, 0.1326], ["P", 0.375, 0.375, 0.1326], ["P", 0.125, 0.625, 0.1326], ["P", 0.375, 0.875, 0.1326], ["P", 0.625, 0.125, 0.1326], ["P", 0.875, 0.375, 0.1326], ["P", 0.625, 0.625, 0.1326], ["P", 0.875, 0.875, 0.1326], ["Ga", 0.9944, 0.0046, 0.087], ["Ga", 0.2503, 0.2502, 0.0881], ["Ga", 1.0, 0.5027, 0.0873], ["Ga", 0.2524, 0.7463, 0.0884], ["Ga", 0.5025, 0.998, 0.0887], ["Ga", 0.7455, 0.2528, 0.0854], ["Ga", 0.4992, 0.5005, 0.0889], ["Ga", 0.7529, 0.7469, 0.0894], ["P", 0.1367, 0.3873, 0.044], ["P", 0.3733, 0.1161, 0.0443], ["P", 0.1213, 0.8692, 0.0467], ["P", 0.3787, 0.6217, 0.042], ["P", 0.6132, 0.3784, 0.0415], ["P", 0.8683, 0.1306, 0.0374], ["P", 0.6309, 0.872, 0.0458], ["P", 0.8718, 0.6263, 0.042], ["Ga", 0.0235, 0.2539, 0.0018], ["Ga", 0.2278, 0.007, 0.0034], ["Ga", 0.9906, 0.7629, 0.9986], ["Ga", 0.2902, 0.4736, 0.9933], ["Ga", 0.4775, 0.2525, 0.9986], ["Ga", 0.7706, 0.9597, 0.9967], ["Ga", 0.5221, 0.7356, 0.0014], ["Ga", 0.7268, 0.519, 0.9977], ["O", 0.0525, 0.6299, 0.8092], ["Lu", 0.4343, 0.8604, 0.6107], ["Lu", 0.5095, 0.2242, 0.516], ["O", 0.1234, 0.6459, 0.4718], ["Lu", 0.9789, 0.5312, 0.5758], ["Lu", 0.691, 0.489, 0.8442], ["O", 0.4155, 0.5195, 0.6465], ["O", 0.8755, 0.8778, 0.4748], ["O", 0.2294, 0.9369, 0.9478], ["Al", 0.7513, 0.987, 0.9005], ["Lu", 0.6025, 0.7444, 0.9057], ["O", 0.2749, 0.1686, 0.7543], ["O", 0.3519, 0.0201, 0.5814], ["O", 0.3687, 0.545, 0.5301], ["O", 0.7636, 0.8554, 0.8678], ["O", 0.5042, 0.3219, 0.7268], ["O", 0.0458, 0.4322, 0.509], ["O", 0.6417, 0.7831, 0.495], ["O", 0.4502, 0.803, 0.9517], ["Lu", 0.5645, 0.9522, 0.7047], ["Lu", 0.9416, 0.156, 0.8231], ["O", 0.8723, 0.555, 0.8717], ["Lu", 0.1151, 0.2777, 0.7409], ["Lu", 0.4916, 0.5034, 0.5808], ["O", 0.4969, 0.8751, 0.8666], ["O", 0.6978, 0.1026, 0.7151], ["O", 0.1621, 0.489, 0.5926], ["Lu", 0.6727, 0.2463, 0.7696], ["Lu", 0.3605, 0.7972, 0.8138], ["O", 0.6247, 0.128, 0.5643], ["Lu", 0.508, 0.2479, 0.8595], ["O", 0.6276, 0.1491, 0.4628], ["O", 0.7675, 0.3369, 0.7031], ["O", 0.0303, 0.3232, 0.9479], ["Lu", 0.9941, 0.448, 0.8236], ["O", 0.427, 0.0566, 0.4919], ["Lu", 0.2571, 0.1449, 0.8254], ["O", 0.28, 0.4202, 0.737], ["O", 0.0259, 0.907, 0.6944], ["O", 0.6379, 0.6433, 0.9705], ["Lu", 0.9329, 0.9453, 0.5432], ["O", 0.2151, 0.2146, 0.4926], ["Lu", 0.1363, 0.9293, 0.7546], ["Lu", 0.437, 0.1626, 0.6215], ["Al", 0.716, 0.2093, 0.6734], ["O", 0.7453, 0.5823, 0.6991], ["O", 0.011, 0.4547, 0.7489], ["Lu", 0.918, 0.4688, 0.6892], ["O", 0.6497, 0.347, 0.8895], ["O", 0.7719, 0.885, 0.5855], ["O", 0.0132, 0.1081, 0.7567], ["O", 0.8977, 0.3761, 0.6052], ["O", 0.1226, 0.1266, 0.9803], ["O", 0.0943, 0.2797, 0.81], ["O", 0.3122, 0.2629, 0.6631], ["Lu", 0.6997, 0.7232, 0.5558], ["Lu", 0.2552, 0.7408, 0.9354], ["O", 0.504, 0.5693, 0.7315], ["O", 0.5737, 0.1703, 0.9603], ["Lu", 0.0887, 0.7862, 0.6454], ["O", 0.0545, 0.3237, 0.6729], ["O", 0.3653, 0.1277, 0.8889], ["O", 0.0587, 0.0285, 0.4945], ["Al", 0.4313, 0.4525, 0.7649], ["O", 0.8109, 0.4245, 0.9592], ["Lu", 0.7551, 0.7207, 0.6532], ["O", 0.2773, 0.7199, 0.8708], ["O", 0.3032, 0.8343, 0.4883], ["O", 0.1134, 0.4467, 0.8816], ["Lu", 0.2585, 0.0137, 0.5205], ["Lu", 0.9814, 0.509, 0.9275], ["O", 0.9176, 0.8999, 0.9719], ["O", 0.1585, 0.6052, 0.6858], ["O", 0.4048, 0.3104, 0.5701], ["Lu", 0.5913, 0.4588, 0.68], ["O", 0.5356, 0.8536, 0.7708], ["Lu", 0.6153, 0.9761, 0.8198], ["O", 0.0621, 0.6816, 0.9529], ["Lu", 0.7403, 0.2513, 0.9345], ["Lu", 0.173, 0.5864, 0.7575], ["O", 0.578, 0.5654, 0.4726], ["Lu", 0.8685, 0.9795, 0.7359], ["Lu", 0.2293, 0.4378, 0.6549], ["O", 0.6609, 0.589, 0.6113], ["O", 0.06, 0.8809, 0.5847], ["Lu", 0.4484, 0.7017, 0.5008], ["O", 0.3311, 0.3373, 0.8573], ["O", 0.5282, 0.7762, 0.6721], ["O", 0.2488, 0.9553, 0.8112], ["O", 0.553, 0.3967, 0.8039], ["O", 0.4046, 0.3488, 0.4665], ["O", 0.8659, 0.0972, 0.908], ["O", 0.4361, 0.0842, 0.6901], ["Lu", 0.2415, 0.392, 0.5385], ["O", 0.8013, 0.1298, 0.633], ["O", 0.527, 0.1404, 0.8019], ["Lu", 0.002, 0.2102, 0.6184], ["O", 0.5776, 0.9897, 0.6327], ["O", 0.9654, 0.8756, 0.7856], ["O", 0.7485, 0.6446, 0.8008], ["O", 0.8333, 0.598, 0.5319], ["O", 0.5399, 0.5927, 0.8724], ["O", 0.9332, 0.6463, 0.6338], ["Lu", 0.7441, 0.4798, 0.4897], ["Lu", 0.6471, 0.6968, 0.7479], ["O", 0.6332, 0.3894, 0.5373], ["O", 0.5029, 0.7281, 0.5657], ["Lu", 0.8989, 0.735, 0.8281], ["O", 0.8385, 0.3089, 0.4802], ["O", 0.6761, 0.9311, 0.9469], ["O", 0.8264, 0.3225, 0.8149], ["O", 0.8928, 0.1372, 0.5566], ["O", 0.1194, 0.2403, 0.5683], ["O", 0.745, 0.84, 0.7105], ["O", 0.2927, 0.5483, 0.9405], ["O", 0.2828, 0.7993, 0.644], ["Lu", 0.2053, 0.2874, 0.9115], ["Al", 0.3787, 0.2182, 0.714], ["O", 0.3439, 0.3242, 0.9706], ["Lu", 0.3443, 0.5321, 0.8672], ["Lu", 0.4739, 0.004, 0.9228], ["Lu", 0.0477, 0.0232, 0.9291], ["O", 0.1054, 0.1295, 0.8759], ["O", 0.2621, 0.7689, 0.748], ["Lu", 0.3624, 0.6825, 0.6906], ["Lu", 0.0142, 0.2276, 0.5097], ["Al", 0.7018, 0.0269, 0.6005], ["O", 0.6122, 0.288, 0.637], ["Lu", 0.7431, 0.2803, 0.5784], ["O", 0.6299, 0.0822, 0.8819], ["O", 0.3478, 0.571, 0.799], ["O", 0.7784, 0.068, 0.7955]]}, "definitions": "The barrier for holes is the channel's valence edge less the insulator's, and that for electrons is the insulator's conduction edge less the channel's. By our own rule, the glass's valence edge passes over one filled level for every 20 anions, which in oxides usually puts it 0.2 to 0.7 eV under the highest, and with nitrogen can put it further. Its conduction edge passes over up to as many empty levels that are spread over fewer than ten atoms.", "run_times": ["r²SCAN and HSE06 on the channel's crystal in our DFT code (8 atoms): 15 s on 16 vCPUs (AMD EPYC).", "melt, quench and vibrations of the glass with PET-MAD, 6 runs (100 atoms): 1,459 to 2,030 s each on 4 vCPUs (AMD EPYC, Intel Xeon).", "r²SCAN relaxation of the glass in our DFT code, 6 runs (100 atoms): 178 to 624 s each on 16 vCPUs (AMD EPYC, Intel Xeon).", "levels of the glass in our DFT code, once with HSE06 and twice with dielectric-dependent PBE0, 6 runs (100 atoms): 453 to 827 s each on 16 vCPUs (AMD EPYC, Intel Xeon).", "melt and quench of the insulator on the channel with PET-MAD, 10 runs (220 atoms): 677 to 1,339 s each on 16 vCPUs (AMD EPYC, Intel Xeon).", "r²SCAN relaxation of the stack in our DFT code, 10 runs (220 atoms): 313 to 655 s each on 16 vCPUs (AMD EPYC, Intel Xeon)."]}